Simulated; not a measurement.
{"formula": "CuFe2S3", "space_group": "Pnma", "property": "a first look at the mean thermal expansion and, from orthorhombic up, each axis's", "method": {"name": "quasi-harmonic phonons in a learned potential, starting from the crystal as relaxed in r²SCAN", "program": "the learned potential PET-OMat", "settings": {"potential": "PET-OMat"}, "run_in": "PET-OMat", "by_quantity": ["bulk modulus: PET-OMat, Reuss's bound at 300 K, on a structure that the potential relaxed and DFT didn't", "Grüneisen parameter: PET-OMat, quasi-harmonic to first order, on a structure that the potential relaxed and DFT didn't, at 300 K", "heat capacity: PET-OMat, quasi-harmonic to first order, at constant pressure, on a structure that the potential relaxed and DFT didn't, at 300 K", "linear thermal expansion: PET-OMat, quasi-harmonic to first order, on a structure that the potential relaxed and DFT didn't, at 300 K; a mean over directions"], "in_general": "The potential, not DFT, relaxes the crystal, whose phonons are calculated with it pulled and pushed. Grüneisen's relation gives the expansion, at the volume of 0 K. A potential's phonons can change erratically with strain. Which axis expands most is often wrong. The potential gives the forces and stresses. Our own scripts relax the crystal and take its compliance and force constants by finite differences, phonopy interpolates those, and the scripts sum over the modes.", "caveats": ["The phonons are on a dense mesh, with the crystal pulled and pushed a little. The axes are those of its cell in Pnma, with a = 6.24, b = 10.77 and c = 6.33 Å. The values along them are very unsure: the length of our pulls alone can part two equivalent directions by 10 × 10⁻⁶/K, as it did when hcp Zr was treated as orthorhombic. It leaves out electrons, spins, defects, melting and other changes of phase, and any anharmonicity beyond the modes' shift with strain.", "This first-order formula was chosen here over the full quasi-harmonic one because it matched measured expansions better, and this crystal may have been among those compared."]}, "structure": {"cell": {"a": 6.224, "b": 11.027, "c": 6.426}, "sites": [["Cu", "4c", 0.1194, 0.25, 0.0812], ["Fe", "8d", 0.1326, 0.0858, 0.5829], ["S", "4c", 0.2548, 0.25, 0.4103], ["S", "8d", 0.2357, 0.5857, 0.4104]], "relaxed_in": "r²SCAN", "starting_structure": "a measured one from the Crystallography Open Database"}, "values": {"mean_linear_thermal_expansion_at_300_K_by_a_learned_potential_in_10⁻⁶/K": 5.6, "mean_linear_thermal_expansion_from_300_to_1000_K_by_a_learned_potential_in_10⁻⁶/K": null, "mean_Grüneisen_parameter_at_300_K_by_a_learned_potential": 0.48, "thermal_pressure_coefficient_at_300_K_by_a_learned_potential_in_MPa/K": 1.0, "Reuss_bulk_modulus_at_300_K_by_a_learned_potential_in_GPa": "58.4 (and 62.8 at 0 K without vibrations)", "heat_capacity_at_constant_pressure_at_300_K_by_a_learned_potential_in_J/(K·mol_of_atoms)": 22.7, "thermal_expansion_along_a_at_300_K_by_a_learned_potential_in_10⁻⁶/K": -8.6, "thermal_expansion_along_b_at_300_K_by_a_learned_potential_in_10⁻⁶/K": 45.6, "thermal_expansion_along_c_at_300_K_by_a_learned_potential_in_10⁻⁶/K": -20.2}, "notes_on_the_results": {"notes": ["Thermal expansion, quasi-harmonic to first order, in the learned potential PET-OMat, which learned PBE. The potential itself relaxed the crystal, to 17.70 Å³ per atom, and every value here is for that structure, which DFT didn't relax. The phonons are on a dense mesh, with the crystal pulled and pushed a little. The axes are those of its cell in Pnma, with a = 6.24, b = 10.77 and c = 6.33 Å. The values along them are very unsure: the length of our pulls alone can part two equivalent directions by 10 × 10⁻⁶/K, as it did when hcp Zr was treated as orthorhombic. It leaves out electrons, spins, defects, melting and other changes of phase, and any anharmonicity beyond the modes' shift with strain. PET-OMat takes no spins as input, and learned mostly from parallel ones.", "At 300 K the mean linear coefficient is 5.6 × 10⁻⁶/K: −8.6 along a, 45.6 along b and −20.2 along c. The mean coefficient is −0.7 at 100 K, 4.0 at 200 K and 6.3 at 400 K. By 500 K its length along an axis has changed by over 1.7%, beyond which this first-order theory isn't trusted. At face value, and if the crystal stays solid, it gives an average of 6.8 from 300 to 1000 K, which isn't counted as a result. The modes and the stiffness are kept as at 0 K, so a real crystal's coefficient usually rises further when hot.", "At 300 K the coefficient is the mean Grüneisen parameter, 0.48, times the heat capacity, 2.11 J/(K cm³), over three times the bulk modulus, 59.4 GPa by Reuss's bound, all at the volume that zero-point motion gives at 0 K. The first two multiply to the thermal pressure coefficient, by which the pressure rises at fixed volume: 1.00 MPa/K.", "The lowest third of the modes, at 76 cm⁻¹ on average and with 38% of their kinetic energy on Fe, have a Grüneisen parameter of −1.39, and add −6.0 × 10⁻⁶/K to the mean coefficient. For the middle third (211 cm⁻¹, 51% on S) those are 1.55 and 6.2, and for the highest (325 cm⁻¹, 69% on S) 1.52 and 5.4.", "Modes with a negative Grüneisen parameter, which stiffen as the crystal swells, take 6.9 × 10⁻⁶/K from the mean coefficient, which is 55% of what the rest adds. They lie at 66 cm⁻¹ on average, with 35% of their kinetic energy on Cu.", "If the cell were held, the thermal pressure would grow by 0.12 along a, 1.90 along b and −0.27 along c, in MPa/K. The compliances that turn that into strain, at the volume of 0 K, are S₁₁ = 14.6, S₂₂ = 23.3, S₃₃ = 17.1, S₁₂ = −6.13, S₁₃ = −5.00 and S₂₃ = −7.91 per TPa.", "Zero-point motion changes the static crystal's volume by +0.66%, and warming to 300 K by a further +0.14%. That takes the bulk modulus from the static crystal's 62.8 GPa to 58.4. The heat capacity at 300 K is 22.6 J/(K·mol of atoms) at constant volume, and 22.7 at constant pressure."]}, "run_times": {"this_calculation": ["The learned potential PET-OMat, relaxation (24 atoms): 9 s on 4 vCPUs (AMD EPYC).", "The learned potential PET-OMat, relaxation, and quasi-harmonic phonons in supercells (24-atom unit cell): 5.6 min on 4 vCPUs (AMD EPYC).", "Together these used 23 vCPU-minutes."]}}